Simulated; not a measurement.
{"formula": "Cs3Ag3Bi2", "space_group": "R-3m", "property": "effective masses", "method": {"name": "r²SCAN+rVV10 without spin–orbit coupling or phonons, as the bare bands' conductivity masses, averaged over each edge's carriers at 300 K", "program": "The DFT code and BoltzTraP2 26.3.1", "known_error": "Without spin–orbit coupling, masses in compounds of Tl, Pb, Bi, Po or At can be far off, and in our tests on two lead chalcogenides were about four times the measured ones or more."}, "notes": ["A carrier's mass is the harmonic mean over directions.", "The distance to the next band is the least at one k-point, among the states within 0.1 eV of the edge.", "Spin–orbit coupling on its heavy atoms can change the masses markedly.", "Coordinates of k are in the reciprocal axes of the conventional cell.", "The remaining notes are on the crystal's structure and ground state.", "The gap in r²SCAN+rVV10 is typically 20 to 30% too narrow, by our tests.", "With spin–orbit coupling a gap in r²SCAN+rVV10 is usually too narrow, so it needn't be nearer the real one than the gap without."], "structure": {"cell": {"a": 6.66, "c": 23.322}, "sites": [["Cs", "3a", 0, 0, 0], ["Cs", "6c", 0, 0, 0.4159], ["Ag", "9d", 0.5, 0, 0.5], ["Bi", "6c", 0, 0, 0.2528]], "relaxed_in": "r²SCAN+rVV10", "starting_structure": "a calculated one, made by putting other elements into a structure from the Materials Project or the Crystallography Open Database and relaxing it with the learned potential PET-OMat"}, "values": {"electron_mass_mₑ": 0.37, "electron_masses_by_direction_mₑ": {"in the ab plane": 0.3, "along c": 0.73}, "electron_density_of_states_mass_mₑ": 0.39, "effective_density_of_conduction_states_at_300_K_per_cm3": 6.1e+18, "conduction_bottom_at": "zone-boundary point k = (0, 0, 1.5)", "distance_to_the_next_conduction_band_eV": 0.41, "hole_mass_mₑ": 0.77, "hole_masses_by_direction_mₑ": {"in the ab plane": 0.75, "along c": 0.81}, "hole_density_of_states_mass_mₑ": 3.1, "effective_density_of_valence_states_at_300_K_per_cm3": 1.4e+20, "valence_top_at": "near k = (0.22, 0.39, 1)", "distance_to_the_next_valence_band_eV": 0.16}, "ground_state": {"method": "r²SCAN+rVV10", "program": "dft", "energy_above_hull_meV_per_atom": 15, "magnetic_order": "none"}, "run_times": {"this_property": ["r²SCAN+rVV10 single point with band energies, 2 runs (8 atoms, 36 k-points): 15 s (bands at 1 k-point) and 32 s (bands at 28 k-points) on 4 vCPUs (Intel Xeon).", "r²SCAN+rVV10 single point with band energies, 5 runs (8 atoms, 36 k-points): from 14 s (bands at 264 k-points) to 27 s (bands at 167 k-points) on 16 vCPUs, summing to 1.7 min.", "BoltzTraP2, band interpolation and Boltzmann transport (8 atoms, 5 bands, 669 irreducible k-points): 19 s on 4 vCPUs (AMD EPYC).", "Together these used 32 vCPU-minutes."]}}